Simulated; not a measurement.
{"formula": "PbO", "space_group": "Aem2", "property": "piezoelectric response", "method": {"name": "r²SCAN+rVV10, from the Berry phases and stresses of strained cells, the Born charges and the vibrations at Γ, at 0 K, with the response to a field in r²SCAN", "program": "dft", "known_error": "In our tests of r²SCAN on three crystals like wurtzite, d₃₃ was 2 to 20% from the measured one, and a soft crystal's coefficients, or those whose electrons' and atoms' parts largely cancel, can be much further off."}, "notes": ["The coefficients are the independent ones of one domain, in Voigt's notation, with x along a and y in the plane of a and b. e is for a held strain, and d for a free crystal. Both change sign in the inverted crystal.", "The values leave out spin–orbit coupling.", "The remaining notes are on the crystal's structure and ground state.", "The gap in r²SCAN+rVV10 is typically 20 to 30% too narrow, by our tests.", "With spin–orbit coupling a gap in r²SCAN+rVV10 is usually too narrow, so it needn't be nearer the real one than the gap without."], "caution": "Some of these results are doubtful; see the notes after them.", "values": {"largest_longitudinal_e_C_per_m2": null, "largest_longitudinal_d_pC_per_N": null, "largest_shear_d_pC_per_N": null, "size_of_hydrostatic_d_pC_per_N": null, "largest_longitudinal_g_mV_m_per_N": null, "largest_thickness_coupling_k2_percent": null, "largest_shear_thickness_coupling_k2_percent": null, "largest_clamped_film_e31f_C_per_m2": null, "largest_harvesting_figure_GPa": null, "e_C_per_m2": null, "d_pC_per_N": null}, "structure": {"cell": {"a": 6.057, "b": 4.871, "c": 5.07}, "sites": [["Pb", "4c", 0.229, 0.25, 0], ["O", "4c", 0.1344, 0.25, 0.444]], "relaxed_in": "r²SCAN+rVV10", "starting_structure": "a calculated one from the Open Quantum Materials Database"}, "ground_state": {"method": "r²SCAN+rVV10", "program": "dft", "energy_above_hull_meV_per_atom": 36, "magnetic_order": "none"}, "notes_on_the_results": {"notes": ["No reliable coefficients were found. With the atoms free, the lowest eigenvalue of the elastic constants, which counts a shear's constant twice, is −116.4 GPa, and still −10.6 GPa with the vibrations and strains stiffened by their likely error, so in this method the structure is mechanically unstable. The lowest eigenvalue belongs to the strain ε₄, with x along a and y in the plane of a and b. What the strained cells gave in r²SCAN+rVV10 follows. Those numbers are for a cell that is held in this shape, and don't count as results. Elastic constants, with the atoms free and no field: C₁₁ = 37.0, C₁₂ = 15.2, C₁₃ = 11.3, C₂₂ = 127, C₂₃ = 37.5, C₃₃ = 55.0, C₄₄ = −58.2, C₅₅ = 6.3 and C₆₆ = 8.4 GPa. Piezoelectric stress coefficients, with x along a and y in the plane of a and b: e₁₅ = −0.03, e₂₄ = 29.18, e₃₁ = 0.09, e₃₂ = −0.27 and e₃₃ = 3.58 C/m².", "The remaining notes are on the crystal's structure and ground state.", "The crystal lies 36 meV per atom above another structure of this formula, a measured one (COD 9012701) in space group P4/nmm."]}, "run_times": {"this_property": ["r²SCAN+rVV10 finite-difference Γ-point phonons with their ground state (4 atoms, 192 k-points): 26 s on 16 vCPUs (Intel Xeon).", "r²SCAN DFPT permittivity and Born charges with their ground state (4 atoms, 192 k-points, further k-points of its own for the field's response): 45 s on 4 vCPUs (Intel Xeon).", "r²SCAN+rVV10 single point with Berry-phase polarisation, 7 runs (4 atoms, 196 k-points): 7 to 10 s each on 4 vCPUs (Intel Xeon), summing to 55 s.", "Together these used 14 vCPU-minutes."]}}